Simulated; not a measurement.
{"formula": "AuNpI5", "space_group": "C2/c", "property": "Bader charges", "method": {"name": "r²SCAN+rVV10, with Bader's analysis of the density", "program": "our DFT code", "known_error": "In our tests on over 100 crystals, our DFT code's and VASP's mean charges of an element differed by 0.01 e in the median, and by about 0.3 e at most, in perchlorates, where our DFT code's match a calculation with all the electrons."}, "notes": ["Sites are numbered by element in the order of the structure's list, and are given only where an element's atoms differ by 0.05 e or more.", "A Bader charge is not an oxidation state: in a salt it's usually smaller, and in an alloy it also counts how the atoms share the space.", "Our own script averages the atoms' charges, and gives any maximum of the density on a bond between two like atoms of a non-metal or metalloid to those atoms.", "The values leave out spin–orbit coupling.", "The remaining notes are on the crystal's structure and ground state.", "A partly filled 5f shell has several states in r²SCAN, and a calculation can end in one that is up to 0.1 eV per atom above the lowest, with another gap and another ranking of the magnetic orders.", "The ground state's moments on neptunium are the spins alone, without the orbital moments that spin–orbit coupling brings. The real moments on neptunium, and their order, may be quite different, or they may vanish.", "r²SCAN puts the filled 5f levels of neptunium too high and the empty ones too low, so the real gap may be much wider than r²SCAN's, as it was by 1.5 to 2 eV in our tests of three dioxides.", "r²SCAN+rVV10 can choose the wrong magnetic order, or give one to a crystal that really has none."], "caution": "The crystal's structure or ground state is in some doubt; see the notes after the results.", "values": {"mean_charges_e": {"Au": -0.06, "Np": 1.85, "I": -0.36}, "charges_of_unlike_sites_e": {"I1": -0.33, "I2": -0.47, "I3": -0.26}, "mean_basin_volumes_Å3": {"Au": 29.2, "Np": 20.9, "I": 47.3}}, "structure": {"cell": {"a": 11.463, "b": 10.174, "c": 11.21, "beta": 117.37}, "sites": [["Au", "4e", 0, 0.5833, 0.25], ["Np", "4c", 0.25, 0.25, 0], ["I", "4e", 0, 0.8512, 0.25], ["I", "8f", 0.1201, 0.1981, 0.1653], ["I", "8f", 0.1722, 0.4641, 0.4737]], "relaxed_in": "r²SCAN+rVV10", "starting_structure": "a calculated one from the Alexandria database"}, "ground_state": {"method": "r²SCAN+rVV10", "program": "our DFT code", "energy_above_hull_meV_per_atom": 86, "magnetic_order": "antiferromagnetic"}, "notes_on_the_results": {"notes": ["The remaining notes are on the crystal's structure and ground state.", "The ground state's band edges weren't searched for again with spin–orbit coupling, so its gap with that may be too wide."]}, "run_times": {"this_property": ["Our DFT code, r²SCAN+rVV10 single point with Bader charges (28 atoms, 36 k-points, spin-polarised): 15 min on 16 vCPUs (Intel Xeon)."]}}